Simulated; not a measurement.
{"formula": "Y2Mg3Ga4", "space_group": "Cmce", "property": "plasma frequency and Fermi velocity", "method": {"name": "r²SCAN", "program": "The DFT code and BoltzTraP2 26.3.1", "known_error": "In our tests on 28 metals, its plasma frequencies missed the measured ones by 13% in the median and were mostly too high, most of all in the magnets Fe and FeSn, at 1.7 and 2.6 times the measured."}, "notes": ["BoltzTraP2 interpolated the bands from 662 irreducible k-points. The sums over the Fermi surface are at 300 K, without spin–orbit coupling. The plasma frequency is Drude's, unscreened. All electrons are taken to have one mean free path λ, which isn't calculated. Correlations that make electrons heavier are left out."], "structure": {"cell": {"a": 6.006, "b": 16.431, "c": 7.614}, "sites": [["Y", "8f", 0, 0.0979, 0.4011], ["Mg", "4a", 0, 0, 0], ["Mg", "8e", 0.25, 0.2652, 0.25], ["Ga", "8e", 0.25, 0.4338, 0.25], ["Ga", "8f", 0, 0.1646, 0.0203]], "relaxed_in": "r²SCAN", "starting_structure": "a calculated one from the Alexandria database"}, "values": {"plasma_frequency_eV": 3.34, "rms_fermi_velocity_1e5_m_per_s": 4.62, "resistivity_times_mean_free_path_1e-16_ohm_m2": 21.8, "lowest_plasma_frequency_eV": 2.6, "highest_plasma_frequency_eV": 3.78, "resistivity_times_mean_free_path_along_best_axis_1e-16_ohm_m2": 16.8, "resistivity_times_mean_free_path_along_worst_axis_1e-16_ohm_m2": 33.7}, "ground_state": {"method": "r²SCAN", "program": "dft", "energy_above_hull_meV_per_atom": 113, "magnetic_order": "none"}, "notes_on_the_results": {"notes": ["The plasma frequency is 3.78 eV along c, 3.52 along a and 2.60 along b, with a root mean square of 3.34. On their own k-mesh, these sums have 0.42 states per eV and atom at the Fermi level.", "The resistivity times λ is 16.8 × 10⁻¹⁶ Ω m² along c, 20.7 along a and 33.7 along b, with a harmonic mean of 21.8."]}, "run_times": {"this_property": ["r²SCAN single point with band energies, 7 runs (18 atoms, 144 k-points): from 8 s (bands at 50 k-points) to 65 s (bands at 662 k-points) on 16 vCPUs, summing to 3.7 min.", "BoltzTraP2, band interpolation and Boltzmann transport, 4 runs (18 atoms): from 3 s (8 bands, 50 irreducible k-points) to 5 s (9 bands, 662 irreducible k-points) on 4 vCPUs (AMD EPYC), summing to 14 s.", "Together these used 61 vCPU-minutes."]}}